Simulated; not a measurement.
{"formula": "Ca4TlPb3", "space_group": "P4/mmm", "property": "optical response and colour of a metal", "method": {"name": "r²SCAN", "program": "dft", "known_error": "In our tests on 21 metals, its reflectance near 633 nm missed the measured one by 4 percentage points in the median, but by 19 to 28 in copper, TiN and AuAl₂, and in an earlier test by 38 in VN."}, "notes": ["The spectrum is that of independent particles, without local fields or spin–orbit coupling. The free electrons' damping isn't calculated, but taken as 0.1 eV. The transitions between bands are smeared by 0.1 eV, and their lifetimes, which would smooth peaks and dips, are left out.", "A reflectance is a flat surface's at normal incidence, and the colour is that of its mirror reflection in daylight. They and ε are means over polarisations. The film is free-standing and has that mean ε, and the sunlight is AM1.5G. The sphere is far smaller than the wavelength, and a value for a range is a mean over photon energy. The dip is the lowest clear local minimum from 390 to 750 nm, and its place is only rough.", "The lowest plasmon is taken as the first energy at which ε₁ rises through zero with an ε₂ under 2, or under 5 if that zero is sharp. The strongest peak of energy loss can lie far higher. Over 8 eV ε₁ often grazes zero, so the plasmon can be many eV wide, and another zero could have counted. Its energy hasn't been tested against measurement."], "values": {"unscreened_plasma_energy_of_free_electrons_eV": 5.87, "least_unscreened_plasma_energy_over_polarisations_eV": 3.67, "polarisation_of_plasmon_and_onset": "across c", "lowest_plasmon_eV": 11.72, "interband_onset_eV": null, "reflectance_percent": {"450 nm": 36, "550 nm": 66, "633 nm": 80, "650 nm": 82}, "permittivity_at_633_nm": {"ε1": -10, "ε2": 4.6}, "dip_in_reflectance": {"wavelength_nm": 430, "reflectance_percent": 32}, "interband_ε2": {"0.5 eV": 70, "0.75 eV": 68, "1 eV": 22, "1.25 eV": 12, "1.5 eV": 8.9, "2 eV": 4.2, "3 eV": 7.4, "5 eV": 5.7}, "plasmonic_quality_−ε1/ε2_at_633_nm": 2.3, "colour_CIELAB": {"L*": 85, "a*": 2, "b*": 28, "C*": 28}, "sunlight_absorbed_by_an_opaque_piece_percent": 25, "daylight_through_a_10_nm_film_percent": 56, "width_of_hyperbolic_range_eV": 0.0, "absorption_of_a_small_sphere_in_water_um2_per_um3": {"400 to 700 nm": 37, "700 to 1350 nm": 2.4}, "mean_interband_ε2_from_800_to_2500_nm": 35}, "structure": {"cell": {"a": 3.818, "c": 16.299}, "sites": [["Ca", "2g", 0, 0, 0.1188], ["Ca", "2g", 0, 0, 0.3698], ["Tl", "1c", 0.5, 0.5, 0], ["Pb", "1d", 0.5, 0.5, 0.5], ["Pb", "2h", 0.5, 0.5, 0.2406]], "relaxed_in": "r²SCAN", "starting_structure": "a calculated one from the Alexandria database"}, "ground_state": {"method": "r²SCAN", "program": "dft", "energy_above_hull_meV_per_atom": 16, "magnetic_order": "none"}, "notes_on_the_results": {"notes": ["The free electrons' plasma energy is 5.87 eV (6.7 across c and 3.7 along c). The plasmon is given for light polarised across c, where the crystal conducts best. That polarisation's ε₁ first rises through zero at 2.85 eV, but with an ε₂ of 5.4 that is too damped to count as a plasmon. The lowest zero that is sharp, or has little loss, is the plasmon at 11.72 eV.", "Up to 8 eV, the mean ε₂ of the transitions between bands has a local peak of 8.3 at 3.2 eV. For light polarised across c, the ε₂ of the transitions between bands is already over 1 at 0.3 eV, the lowest energy that is looked at, so no onset is given. A clear window, in which it stays under 1 just above the plasmon, is looked for only where the plasmon lies under 5 eV.", "At 633 nm, depending on the polarisation, it reflects 82% across c and 77% along c, a contrast of 5 points.", "Between 0.5 and 5 eV, a small sphere of it in water absorbs with its most prominent peak at 2.51 eV, where its cross-section for each volume is 58 μm² per μm³ and ε is −3.5 + 4.4i for the polarisation that absorbs most. By 5 eV that cross-section has risen further, to 90. The sphere's plasmon needs ε₁ near −3.5 and a small ε₂.", "From 0.42 eV to 0.61 eV, ε₁ is negative for one polarisation and positive for another, and that is the widest of several such stretches. But to count as hyperbolic it has to be larger in size than ε₂ in both, and no such range is 0.05 eV wide. Within that stretch it comes nearest at 0.52 eV, where ε is −173 + 79i across c and 41 + 126i along c."]}, "run_times": {"this_property": ["r²SCAN single point with independent-particle optics (8 atoms, 256 k-points, 128-point k-mesh for the optics, 136 bands, k·p interpolation between the k-points): 1.9 min on 4 vCPUs (Intel Xeon)."]}}